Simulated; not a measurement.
{"material": "amorphous SiO₂/largely crystalline HfO₂ with an oxide layer of 75% B and 25% In", "family": "dipole layers between amorphous silica and largely crystalline hafnia", "design": {"dopant": "B", "codopant": "In", "share": 25}, "added_cations_1e14_per_cm2": {"B": 5.44, "In": 1.81}, "method": "Learned potentials made this structure. NEP89 quenched the two films, and PET-MAD relaxed them, and then, with every mass set to 25 u, melted the middle of the stack at 5000 K, held it at 3200 K for 4.5 ps, cooled it to 1400 K in 9 ps and then to 100 K, and relaxed it. r²SCAN at 500 eV (PAW, Γ point, dipole correction) then relaxed it for up to 12 steps, towards 0.12 eV/Å. Atoms tagged 0 stayed where the potentials put them, and those tagged 2 moved as one body. The undoped stacks' and crystalline oxides' values were calculated beforehand in the DFT code, with the same PAW files. A threshold shift is the vacuum step of a blank, which is the same stack with a layer of HfO₂, less this stack's.", "check_against_measurements": "This method missed its check: for six elements, differences between mean shifts were 0.32 V off, where 0.25 was allowed and predicting no change gives 0.44. That supports a large change's direction, and not its size. The other quantities are unchecked. No measured shift was compared for B. No measured shift was compared for In.", "limits": "There is no silicon channel, gate metal or fixed charge, and the layer was put at the interface by hand. The potentials have no explicit long-range electrostatics. PET-MAD's energies favour large dipoles more than r²SCAN's do, so it probably exaggerates differences between layers. The slab's free faces can set its gap. The melt's height is fixed by an assumed volume for each oxide, which the added thickness mostly repeats.", "note": "This is one small glass. Its step scatters from glass to glass by 0.6 to 1.2 V, depending on the layer, so only the mean of many is a prediction. A state's shares are as the DFT code divides it among the atoms, and another division would give other shares.", "zero_of_the_shifts": "The blank only adds HfO₂ to HfO₂, which should shift nothing, yet its vacuum step lies 0.26 ± 0.05 V from that of the stack with no layer, for an unknown cause. So the zero of these shifts is unsure by about that much, and those from the blank were mostly more negative than the measured ones. This layer's mean shift is negative from the blank and positive from the stack with no layer, so the calculation doesn't show which way it moves a threshold.", "threshold_shift_of_all_cells_V": {"mean": -0.153, "standard_error": 0.076, "cells": 126, "mean_from_the_stack_with_no_layer": 0.111}, "r2SCAN": {"vacuum_step_hafnia_less_silica_eV": -1.667, "slab_gap_eV": 4.222, "highest_filled_state_shares": {"O": 0.94, "Si": 0.0, "Hf": 0.04, "B": 0.01, "In": 0.0}, "lowest_empty_state_shares": {"O": 0.41, "Si": 0.0, "Hf": 0.56, "B": 0.01, "In": 0.02}, "threshold_shift_V": 0.041, "largest_force_left_eV_per_angstrom": 3.399, "dopants": {"B": {"effective_coordination_number": 2.97, "oxygen_bond_angstrom": 1.371, "share_of_its_oxygens_on_Si": 0.24, "share_of_its_oxygens_on_Hf": 0.65}, "In": {"effective_coordination_number": 5.01, "oxygen_bond_angstrom": 2.12, "share_of_its_oxygens_on_Si": 0.09, "share_of_its_oxygens_on_Hf": 0.82}}, "Si_O_Si_bridges": 45, "oxygens_on_one_Si": 6, "O_O_bonds": 0}, "structure_from_the_learned_potentials": {"cell_angstrom": [10.5, 10.5, 29.0], "elements": "O Si O O O O O O O O O O O Si Si Si O O Si Si O O O O Si Si O Si Si O Si O Si O O O O Si O Si Si O O O Si O O O O O Si O O O O O O O Si O Si O Si O O Si Si Si Si O O O O Hf O O O Hf O O O Hf O O Hf O O Hf Hf O O Hf O O O O Hf O O O O Hf Hf O Hf O Hf Hf O Hf O O O Hf O O Hf O O Hf O O O Hf Hf O Hf O O O O Hf Hf O O Hf O O O O O Hf O O O O O O B B O O O In B O O B B O In B O O", "tags": "10011000111011110011001000001110011011000111110101101001111000011100110012112122211122112221111112212122222121121222112122112111221221122111222111111111111111111111", "positions_angstrom": [[7.315, 9.152, 11.43], [8.002, 7.991, 6.17], [7.133, 3.147, 7.54], [8.067, 6.484, 9.559], [0.478, 6.726, 13.615], [8.863, 3.274, 5.633], [6.727, 7.056, 5.783], [1.797, 2.548, 8.62], [8.889, 7.337, 12.318], [5.916, 5.345, 12.942], [1.638, 6.4, 11.166], [3.029, 1.208, 6.706], [9.728, 9.965, 12.26], [6.015, 9.892, 11.993], [9.601, 3.289, 11.832], [1.848, 6.719, 12.764], [7.755, 9.486, 5.508], [6.931, 1.698, 5.284], [5.304, 4.81, 11.556], [2.321, 9.567, 13.772], [6.109, 5.636, 7.916], [7.339, 0.576, 7.644], [10.219, 3.341, 10.331], [2.779, 5.827, 8.521], [5.842, 5.8, 6.329], [6.678, 1.872, 8.411], [9.803, 2.257, 8.088], [6.895, 0.259, 6.085], [4.521, 8.825, 9.569], [2.801, 8.947, 16.816], [9.548, 6.124, 13.158], [10.271, 7.116, 8.301], [10.006, 3.238, 6.77], [1.692, 0.083, 12.669], [5.345, 3.181, 11.608], [5.298, 10.439, 6.088], [6.316, 5.136, 10.374], [6.684, 2.286, 11.47], [10.113, 4.796, 7.216], [2.876, 5.554, 6.922], [8.895, 7.682, 8.959], [7.082, 1.937, 9.94], [7.992, 3.065, 12.042], [4.895, 9.79, 10.817], [8.86, 8.783, 11.588], [10.326, 2.03, 12.572], [8.03, 8.326, 7.754], [3.928, 5.454, 10.955], [1.516, 6.285, 6.336], [3.736, 10.083, 14.365], [0.346, 0.615, 11.948], [4.183, 9.732, 8.253], [6.384, 0.936, 12.277], [0.881, 2.665, 6.121], [4.234, 6.1, 6.198], [9.408, 8.699, 10.074], [2.587, 8.121, 13.037], [3.235, 7.932, 9.936], [2.882, 6.359, 10.079], [3.01, 3.944, 6.728], [10.464, 6.344, 6.877], [6.355, 4.455, 5.513], [4.367, 0.51, 7.291], [9.911, 4.762, 12.373], [0.514, 0.892, 10.318], [6.494, 6.297, 9.312], [2.219, 2.569, 7.04], [7.271, 3.165, 5.928], [0.356, 2.215, 9.354], [5.707, 7.712, 9.406], [9.401, 7.14, 5.871], [5.075, 1.674, 8.194], [1.93, 1.084, 17.922], [9.095, 10.09, 23.288], [3.428, 7.279, 20.079], [7.206, 5.822, 16.441], [5.595, 8.627, 21.895], [9.046, 5.468, 19.76], [2.095, 0.85, 21.708], [2.096, 3.375, 21.897], [7.345, 0.884, 23.664], [4.015, 5.019, 17.061], [1.29, 9.366, 15.017], [7.423, 10.47, 19.236], [7.344, 7.508, 22.185], [3.843, 6.135, 23.656], [5.658, 9.166, 13.378], [6.97, 7.035, 18.079], [2.095, 10.092, 23.29], [3.846, 8.943, 23.716], [9.093, 0.844, 21.705], [5.601, 3.794, 19.656], [7.068, 5.12, 19.268], [3.462, 9.866, 19.539], [7.198, 2.405, 20.102], [7.996, 7.424, 19.836], [6.825, 10.185, 16.958], [3.845, 0.884, 23.66], [2.095, 8.625, 21.898], [5.055, 6.589, 17.718], [5.596, 6.101, 21.703], [3.777, 8.098, 18.299], [3.845, 2.26, 22.189], [9.095, 3.37, 21.9], [5.595, 4.844, 23.285], [7.342, 3.694, 23.715], [3.843, 7.511, 22.187], [1.644, 0.348, 19.626], [7.344, 8.942, 23.712], [6.641, 4.875, 14.743], [5.695, 8.791, 18.565], [0.346, 3.691, 23.715], [0.33, 7.223, 19.975], [5.596, 10.093, 23.288], [9.096, 8.622, 21.897], [0.342, 6.132, 23.665], [8.806, 1.421, 19.265], [5.227, 3.498, 17.713], [9.098, 6.094, 21.704], [2.109, 5.706, 19.647], [2.089, 6.099, 21.706], [3.846, 3.694, 23.714], [8.091, 8.599, 17.306], [9.753, 8.342, 18.582], [0.344, 7.505, 22.19], [0.367, 2.129, 19.99], [5.417, 0.117, 19.704], [5.336, 0.78, 17.809], [0.346, 8.941, 23.716], [7.344, 6.135, 23.656], [4.262, 1.986, 19.952], [2.094, 4.843, 23.288], [7.344, 2.257, 22.19], [3.791, 4.64, 19.566], [2.518, 6.306, 17.762], [0.345, 2.256, 22.189], [5.595, 3.377, 21.894], [9.333, 6.284, 17.958], [7.087, 0.996, 15.42], [10.251, 10.187, 19.343], [5.598, 0.851, 21.708], [9.095, 4.842, 23.288], [0.343, 0.882, 23.66], [9.382, 3.526, 18.789], [2.786, 2.993, 13.223], [2.712, 5.503, 13.464], [4.802, 4.998, 15.322], [8.622, 5.663, 14.392], [7.756, 1.964, 16.065], [0.25, 3.48, 19.3], [0.384, 4.583, 20.24], [5.556, 9.266, 15.728], [0.501, 8.638, 17.143], [3.696, 1.987, 17.692], [4.982, 9.508, 14.522], [7.769, 3.284, 15.649], [1.305, 3.758, 18.352], [2.729, 4.201, 13.372], [1.54, 8.991, 16.32], [2.686, 3.486, 16.532], [9.15, 4.86, 16.406], [1.379, 3.7, 16.954], [0.408, 3.951, 16.089], [8.329, 1.484, 17.278]]}, "structure_after_r2SCAN": {"cell_angstrom": [10.5, 10.5, 29.0], "elements": "O Si O O O O O O O O O O O Si Si Si O O Si Si O O O O Si Si O Si Si O Si O Si O O O O Si O Si Si O O O Si O O O O O Si O O O O O O O Si O Si O Si O O Si Si Si Si O O O O Hf O O O Hf O O O Hf O O Hf O O Hf Hf O O Hf O O O O Hf O O O O Hf Hf O Hf O Hf Hf O Hf O O O Hf O O Hf O O Hf O O O Hf Hf O Hf O O O O Hf Hf O O Hf O O O O O Hf O O O O O O B B O O O In B O O B B O In B O O", "tags": "10011000111011110011001000001110011011000111110101101001111000011100110012112122211122112221111112212122222121121222112122112111221221122111222111111111111111111111", "positions_angstrom": [[7.258, 9.384, 11.447], [8.002, 7.991, 6.17], [7.133, 3.147, 7.54], [8.042, 6.444, 9.481], [0.289, 6.945, 13.532], [8.863, 3.274, 5.633], [6.727, 7.056, 5.783], [1.797, 2.548, 8.62], [8.783, 7.49, 12.092], [5.375, 5.154, 13.065], [1.571, 6.566, 11.184], [3.029, 1.208, 6.706], [9.677, 10.114, 12.237], [5.925, 10.049, 11.986], [9.536, 3.477, 11.803], [1.704, 6.904, 12.783], [7.755, 9.486, 5.508], [6.931, 1.698, 5.284], [5.054, 4.815, 11.513], [2.214, 9.825, 13.638], [6.109, 5.636, 7.916], [7.339, 0.576, 7.644], [10.251, 3.495, 10.327], [2.779, 5.827, 8.521], [5.842, 5.8, 6.329], [6.678, 1.872, 8.411], [9.803, 2.257, 8.088], [6.895, 0.259, 6.085], [4.552, 8.856, 9.56], [2.29, 10.704, 16.753], [9.337, 6.38, 13.105], [10.271, 7.116, 8.301], [10.006, 3.238, 6.77], [1.672, 0.323, 12.476], [5.302, 3.259, 11.26], [5.298, 10.439, 6.088], [6.056, 5.668, 10.616], [6.637, 2.359, 11.402], [10.113, 4.796, 7.216], [2.876, 5.554, 6.922], [8.895, 7.682, 8.959], [7.092, 1.822, 9.936], [7.942, 3.169, 11.879], [4.833, 9.861, 10.807], [8.801, 8.984, 11.504], [10.275, 2.216, 12.555], [8.03, 8.326, 7.754], [3.617, 5.233, 10.956], [1.516, 6.285, 6.336], [3.601, 10.446, 14.18], [0.245, 0.792, 11.89], [4.183, 9.732, 8.253], [6.219, 1.102, 12.314], [0.881, 2.665, 6.121], [4.234, 6.1, 6.198], [9.328, 8.802, 10.001], [2.443, 8.303, 13.076], [3.37, 7.849, 9.988], [2.802, 6.344, 10.085], [3.01, 3.944, 6.728], [10.464, 6.344, 6.877], [6.355, 4.455, 5.513], [4.367, 0.51, 7.291], [9.656, 4.966, 12.408], [0.381, 1.002, 10.277], [6.437, 6.423, 9.286], [2.219, 2.569, 7.04], [7.271, 3.165, 5.928], [0.336, 2.326, 9.341], [5.816, 7.909, 9.252], [9.401, 7.14, 5.871], [5.075, 1.674, 8.194], [1.525, 2.922, 17.587], [8.516, 11.783, 23.072], [2.848, 8.982, 19.902], [6.8, 7.364, 16.27], [5.016, 10.319, 21.679], [8.408, 7.067, 19.618], [1.516, 2.542, 21.492], [1.517, 5.068, 21.681], [6.766, 2.576, 23.448], [3.463, 6.86, 16.748], [1.12, 9.8, 14.85], [6.919, 12.055, 19.116], [6.765, 9.201, 21.969], [3.264, 7.827, 23.44], [5.533, 9.394, 13.41], [6.476, 8.587, 17.862], [1.516, 11.784, 23.074], [3.267, 10.635, 23.5], [8.514, 2.537, 21.49], [4.901, 5.368, 19.34], [6.499, 6.662, 19.028], [2.995, 11.602, 19.354], [6.593, 3.984, 19.862], [7.416, 9.009, 19.662], [6.384, 11.624, 16.825], [3.266, 2.577, 23.444], [1.516, 10.317, 21.682], [4.543, 8.215, 17.708], [5.017, 7.793, 21.487], [3.317, 9.811, 18.196], [3.266, 3.952, 21.973], [8.516, 5.062, 21.684], [5.016, 6.536, 23.069], [6.763, 5.387, 23.499], [3.264, 9.203, 21.971], [1.24, 2.182, 19.29], [6.765, 10.635, 23.496], [6.142, 6.209, 14.714], [5.206, 10.49, 18.365], [-0.233, 5.384, 23.499], [-0.177, 8.904, 19.821], [5.017, 11.786, 23.072], [8.518, 10.314, 21.681], [-0.237, 7.825, 23.449], [8.283, 2.998, 19.133], [4.564, 5.239, 17.344], [8.519, 7.786, 21.488], [1.522, 7.401, 19.434], [1.51, 7.791, 21.49], [3.267, 5.386, 23.499], [7.684, 10.168, 17.192], [9.305, 9.96, 18.415], [-0.234, 9.197, 21.974], [-0.145, 3.832, 19.749], [4.888, 1.932, 19.467], [4.916, 2.471, 17.507], [-0.233, 10.634, 23.5], [6.765, 7.828, 23.44], [3.713, 3.689, 19.67], [1.516, 6.535, 23.072], [6.765, 3.949, 21.974], [3.188, 6.332, 19.44], [2.01, 8.07, 17.56], [-0.234, 3.949, 21.973], [5.016, 5.069, 21.678], [8.824, 7.853, 17.854], [6.69, 2.329, 15.207], [9.857, 11.872, 19.059], [5.019, 2.543, 21.492], [8.516, 6.534, 23.073], [-0.236, 2.574, 23.444], [8.817, 5.132, 18.505], [3.192, 3.541, 14.774], [2.536, 5.703, 13.603], [4.365, 7.104, 15.074], [8.167, 6.308, 14.198], [7.177, 3.334, 15.975], [-0.298, 5.159, 19.063], [-0.216, 6.238, 20.025], [5.398, 10.27, 15.66], [0.025, 10.084, 16.937], [3.307, 3.528, 16.714], [4.854, 10.013, 14.452], [6.948, 4.692, 15.834], [0.734, 5.525, 18.12], [2.852, 4.605, 14.188], [1.149, 10.195, 16.176], [2.099, 5.379, 16.247], [8.512, 6.107, 16.575], [0.795, 5.332, 16.737], [-0.245, 5.298, 15.92], [7.85, 2.883, 17.131]]}, "run_times": ["melt and quench of 2 cells with the learned potential PET-MAD, 64 runs (164 atoms): 2,029 to 5,369 s each on 4 vCPUs (AMD EPYC, Intel Xeon).", "r²SCAN relaxation, 127 runs (164 atoms): 110 to 740 s each on 16 vCPUs (AMD EPYC, Intel Xeon).", "HSE06 single point, 4 runs (164 atoms): 589 to 679 s each on 16 vCPUs (AMD EPYC)."]}